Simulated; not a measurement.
{"formula": "CrMnRhGa", "space_group": "F-43m", "property": "magnetocrystalline anisotropy and orbital moments", "method": {"name": "r²SCAN with spin–orbit coupling, by second variation with a local stand-in for r²SCAN's exchange–correlation kernel in the spins' response", "program": "dft", "known_error": "We haven't tested its orbital moments against measurements."}, "notes": ["Orbital moments are means over a site's atoms, within atomic spheres, in second variation, and positive where parallel to the atom's spin.", "The finest k-mesh has 729 points, with 44 empty bands and a smearing of 0.1 eV.", "The remaining notes are on the crystal's structure and ground state.", "r²SCAN can give a metal moments that are too large, or that the real one lacks, and can choose the wrong order."], "values": {"anisotropy_constant_MJ_per_m3": null, "spin_magnetisation_T": 0.22, "orbital_moments_μB": {"spins along a": {"Cr": -0.007, "Mn": 0.011, "Rh": 0.013}}}, "structure": {"cell": {"a": 6.044}, "sites": [["Cr", "4a", 0, 0, 0], ["Mn", "4c", 0.25, 0.25, 0.25], ["Rh", "4b", 0.5, 0.5, 0.5], ["Ga", "4d", 0.75, 0.75, 0.75]], "relaxed_in": "r²SCAN", "starting_structure": "a calculated one from the Alexandria database"}, "ground_state": {"method": "r²SCAN", "program": "dft", "energy_above_hull_meV_per_atom": 0, "magnetic_order": "ferrimagnetic"}, "notes_on_the_results": {"notes": ["In the calculated order, spins are opposed in all of the Cr–Mn pairs at 2.62 Å. The real crystal's pattern can be another.", "Spin–orbit coupling is added to the collinear state by second variation. In r²SCAN the spin moments within atomic spheres are Cr −2.99, Mn 3.77, Rh 0.36, Ga 0.03 μB.", "The crystal and its order are cubic, so to second order in the coupling no direction is favoured. The fourth-order constant that is left isn't calculated. In a metal it is usually some hundredths of a MJ/m³, but can be much more where an atom has a large orbital moment."]}, "run_times": {"this_property": ["r²SCAN single point with force-theorem magnetic anisotropy (4 atoms, 9×9×9 k-mesh, spin-polarised): 31 s on 4 vCPUs (AMD EPYC)."]}}